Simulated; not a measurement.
{"formula": "Nb2Pd3S8", "space_group": "Pbam", "property": "band gap under pressure", "method": {"name": "r²SCAN, from cells of slightly less and more volume with the shape and atoms relaxed, at 0 K", "program": "dft", "known_error": "In our tests of r²SCAN on nine mostly stiff crystals without moments, the gap's dE/d ln V was on average 1.0 eV from the measured one and its dE/dP 7 meV per GPa, though a soft crystal's error per GPa can be many times that."}, "values": {"gap_slope_with_pressure_meV_per_GPa": -67.6, "gap_slope_with_log_volume_eV": 1.59, "least_direct_gap_slope_with_log_volume_eV": 1.4, "hydrostatic_bulk_modulus_GPa": 23.5}, "structure": {"cell": {"a": 10.626, "b": 14.711, "c": 3.462}, "sites": [["Pd", "2a", 0, 0, 0], ["Pd", "4g", 0.1389, 0.2751, 0], ["Nb", "4h", 0.1984, 0.8779, 0.5], ["S", "4g", 0.033, 0.8434, 0], ["S", "4g", 0.2204, -0.0008, 0], ["S", "4h", 0.0722, 0.373, 0.5], ["S", "4h", 0.2354, 0.7146, 0.5]], "relaxed_in": "r²SCAN", "starting_structure": "a calculated one from the Open Quantum Materials Database"}, "ground_state": {"method": "r²SCAN", "program": "dft", "energy_above_hull_meV_per_atom": 0, "band_gap_eV": 0.82, "magnetic_order": "none"}, "notes_on_the_results": {"notes": ["With 2% less and more volume (steps of 0.02 in ln V), and the shape and atoms relaxed, the pressure changes by +0.49 and −0.44 GPa, which is a bulk modulus of 23.5 GPa. Each 1% of volume changes a by 0.58%, b by 0.32% and c by 0.10%.", "The r²SCAN gap changes by −31 meV when squeezed and by +33 meV when stretched, so dE/d ln V is 1.59 eV and dE/dP is −67.6 meV per GPa.", "The least direct gap changes by −27 meV when squeezed and by +29 meV when stretched, so its dE/d ln V is 1.40 eV and its dE/dP is −59.5 meV per GPa.", "The remaining notes are on the crystal's structure and ground state.", "At its size, the gap in r²SCAN is typically 20 to 40% too narrow, by our tests, and can be under half the real one."]}, "run_times": {"this_property": ["r²SCAN relaxation in a fixed cell, 8 runs (26 atoms, 72 k-points): from 23 s (3 steps) to 41 s (6 steps) on 16 vCPUs (AMD EPYC), summing to 4.0 min.", "r²SCAN single point with band energies, 3 runs (26 atoms, 60 k-points, bands at 53 k-points): 18 to 20 s each on 16 vCPUs (AMD EPYC), summing to 58 s.", "Together these used 80 vCPU-minutes."]}}